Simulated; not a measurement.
{"formula": "Ca5Pd2Bi", "space_group": "I4/mcm", "property": "orbital make-up of the electronic states", "method": {"name": "r²SCAN, with Löwdin's projections of the states", "program": "our DFT code", "known_error": "In our tests on 61 crystals, our DFT code and VASP agreed within 0.05 eV on a centre and 1 point on a share nine times in ten, but another choice of orbitals often changes a share by 10 to 60% of itself, and typically moves a centre by 0.1 eV, or by 0.3 for an early metal's d and 0.7 for a metal's p."}, "notes": ["Our DFT code projects the states on free atoms' orbitals, made orthogonal by Löwdin's method, and our own script averages over energy, so counts and shares are approximate.", "A shell's centre is the mean energy of the middle 80% of its filled states, over all its element's atoms, and its marks are the means around their 10% and 90% points. Its count includes its share of the bonds, so a formally empty shell has one too.", "Energies are from the Fermi level, and states are counted down to −12 eV, or −17 for Bi 6s and Bi 6p. A shell may have gaps between its marks, so its centre is a mean and needn't be a level. Weight in a distant band can pull a mark far out, and the centre too.", "Densities of states are of both spins, and are converged to about 5%, except beside narrow peaks and in dips. Those at the Fermi level are averaged over about 0.1 eV, so beside a steep edge they take in its tail.", "The empty d shell of Ca is projected on for the shares, and not for the counts.", "The d shell of Ca is wide enough to take in part of the neighbours' states, so its weight at the Fermi level can be too high.", "These states are calculated without spin–orbit coupling, which would split Bi 6p."], "caution": "Some of these results are doubtful; see the notes after them.", "structure": {"cell": {"a": 7.905, "c": 14.627}, "sites": [["Ca", "4c", 0, 0, 0], ["Ca", "16l", 0.1682, 0.6682, 0.1344], ["Pd", "8h", 0.3761, 0.8761, 0], ["Bi", "4a", 0, 0, 0.25]], "relaxed_in": "r²SCAN", "starting_structure": "a calculated one, made by putting other elements into a structure from the Materials Project or the Crystallography Open Database and relaxing it with the learned potential PET-OMat"}, "values": {"filled_shells": {"Pd 4d": {"electrons_per_atom": 9.7, "centre_eV": -2.97, "lower_mark_eV": -3.6, "upper_mark_eV": -2.3}, "Bi 6s": {"electrons_per_atom": 1.9, "centre_eV": -11.03, "lower_mark_eV": -11.1, "upper_mark_eV": -9.1}, "Bi 6p": {"electrons_per_atom": 4.9, "centre_eV": -2.52, "lower_mark_eV": -3.6, "upper_mark_eV": -1.3}}, "states_at_the_fermi_level_per_eV_per_atom": 0.52, "mean_states_per_eV_per_atom_in_ranges_from_the_fermi_level": {"−1.5 to 0 eV": 0.35, "−0.3 to 0 eV": 0.62, "0 to 0.3 eV": 0.47, "0 to 1.5 eV": 0.75}, "shares_at_the_fermi_level_percent": {"Ca 3d": 45, "Bi 6p": 10, "Pd 4d": 5, "the rest": 40}, "states_at_the_fermi_level_per_eV_per_atom_of_its_element": {"Ca 3d": 0.38, "Pd 4d": 0.097, "Bi 6s": 0.015, "Bi 6p": 0.4}}, "ground_state": {"method": "r²SCAN", "program": "our DFT code", "energy_above_hull_meV_per_atom": 18, "magnetic_order": "none"}, "notes_on_the_results": {"notes": ["Within 1.5 eV of the Fermi level the density of states, per eV and atom and averaged over about 0.1 eV, is highest (1.02) at +1.05 eV. Within 1.5 eV of the Fermi level it is lowest (0.037) at −1.00 eV.", "The rest of the states lies in shells that aren't named, such as most elements' outer s, or in no orbital, as between the atoms. At the Fermi level it is so large that the named shells are a poor description. Most metals' empty p shells aren't projected on, so their neighbours' counts and shares take in part of that weight."]}, "run_times": {"this_property": ["Our DFT code, r²SCAN single point with density of states, 2 runs (16 atoms, 5×5×5 k-mesh, 10×10×10 k-mesh for the density of states): 41 to 67 s each on 16 vCPUs (Intel Xeon).", "Of these, the runs added for the analysis of the shells (methods run: r²SCAN) used 18 vCPU-minutes.", "Of these, the runs added for the analysis of the Fermi level (methods run: r²SCAN) used 11 vCPU-minutes.", "A calculation may also rest on runs that weren't added for it."]}}